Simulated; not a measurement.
{"material": "amorphous Ge₂₃Sb₂₃Te₅₄", "family": "selector and phase-change alloys", "design": {"base": "Te", "second": "Ge", "second_percent": 23, "third": "Sb", "third_percent": 23, "fourth": null, "fourth_percent": 0}, "nominal_atomic_percent": {"Ge": 23.0, "Sb": 23.0, "Te": 54.0}, "method": "One cell of this glass, which learned potentials quenched from the melt and DFT then relaxed. One cell's values scatter about the glass's. The melts were cooled under a load, which was chosen to bring six trial glasses near their measured densities. So fast a quench leaves more disorder than a real glass has, and the composition may really crystallise or unmix. The cells were relaxed in r²SCAN+rVV10 at one k-point, without spin, first by VASP and then more tightly by our DFT code, which moved this cell's atoms by up to 0.93 Å. The density, the neighbours, the spectrum and HSE06's levels are our DFT code's, of the cells as it left them. The moduli, the formation energy and any dielectric constant are VASP's, of the cells as VASP had left them. A cell counts as relaxed if no force is over 0.15 eV/Å. A learned potential proposes how the ions follow a strain or a field, and directions in which it slides are pinned. That can leave one cell's modulus a fifth too high. The moduli are Voigt's averages, an upper bound. Neighbours are counted within 0.4 Å of the sum of their covalent radii but not across four-membered rings, and their means are over the atoms. The mean bond length averages each kind of bond's median. The formation energy is from the elements' crystals and molecules, whose runs had their own cutoff and k-meshes, with no correction. The electrons' responses are plain r²SCAN's. The spectrum is our DFT code's, of independent electrons on a 2×2×2 mesh, with the empty bands raised by HSE06's shift. Tauc's line is fitted where α is 100,000 to 400,000 per cm. The index is at 1550 nm, from that spectrum alone. The index leaves out the defects' absorption, below the Tauc gap or under 0.25 eV in r²SCAN. A nearly gapless cell's index can be a fifth from the others'. In plain r²SCAN this cell's gap is 0.65 eV at Γ, but 0.45 eV on the spectrum's mesh, so a gap at Γ overstates its band gap.", "check_against_measurements": {"summary": "Against measurements on chalcogenide films and glasses, this method's mean error, and its root-mean-square error in a change, were: density 3% low and 4% (32 cases, and 1 with no value); Young's modulus 14% low and 20% (32 cases); index 7% high and 11% (18 cases); dielectric constant κ 4% high and 24% (8 cases, and 2 with no value); Tauc gap 22% low and 29% (27 cases). Over amorphous materials of all sorts, they were 1% high and 2% for 50 bond lengths, and 1% high and 13% for 53 coordination numbers. Between like materials the Tauc gap did no better than predicting no change. There were too few cases to judge dielectric constant κ. No formation energy or thermal conductivity was compared. The check didn't have our DFT code's relaxation, spectra and levels, so the errors with those are untested.", "properties": {"density": {"bar": "met", "least_change_taken_as_resolved": "10%"}, "Young's modulus": {"bar": "missed, with an error in a change of 20%, against a bar of 13% and 44% for predicting no change", "least_change_taken_as_resolved": "22%"}, "refractive index": {"bar": "missed, with an error in a change of 11%, against a bar of 3.5% and 22% for predicting no change", "least_change_taken_as_resolved": "13%"}, "mean bond length": {"bar": "missed, with an error in a change of 2.7% among films, against a bar of 2% and 22% for predicting no change", "least_change_taken_as_resolved": "4%"}, "mean coordination number": {"bar": "missed, with an error in a change of 13% (15% among films), against a bar of 10% and 69% for predicting no change", "least_change_taken_as_resolved": "17%"}}, "failed": {"Tauc gap, between like materials": "an error in a change of 29%, against a bar of 9% and 24% for predicting no change"}}, "atoms_in_the_cell": {"Ge": 22, "Sb": 22, "Te": 52}, "density_g_per_cm3": 5.809, "youngs_modulus_gpa": null, "mean_coordination": 2.833, "mean_bond_length_angstrom": 2.82, "formation_energy_ev_per_atom": 0.025, "refractive_index": 4.852, "tauc_gap_ev": 0.715, "bulk_modulus_gpa": null, "shear_modulus_gpa": null, "hse06_gap_between_levels_at_gamma_ev": 0.908, "failures": ["It gave no response to a field. As VASP had left it, its electrons didn't converge along every axis, and its response is left out."], "structure_from_the_learned_potential": {"cubic_cell_side_angstrom": 14.534, "positions_angstrom": {"Ge": [[3.498, 8.266, 4.902], [13.38, 4.493, 7.469], [12.771, 6.222, 13.324], [9.66, 11.794, 6.203], [11.227, 14.455, 14.148], [4.027, 7.487, 12.382], [9.214, 3.268, 2.78], [0.945, 14.37, 2.005], [12.341, 1.39, 4.937], [13.214, 13.061, 13.411], [1.331, 1.124, 14.29], [8.793, 5.867, 13.017], [11.379, 0.751, 7.238], [4.485, 2.887, 1.537], [6.434, 2.862, 12.142], [11.04, 12.62, 9.914], [13.171, 7.783, 6.889], [4.175, 2.325, 8.999], [13.384, 3.489, 1.239], [5.909, 11.089, 12.385], [2.456, 1.092, 5.636], [13.227, 1.245, 10.593]], "Sb": [[9.328, 3.88, 6.7], [1.159, 6.273, 0.962], [0.316, 4.611, 3.227], [2.218, 10.925, 11.685], [5.811, 6.714, 1.793], [7.033, 5.399, 9.356], [1.908, 6.538, 8.912], [6.026, 0.128, 2.634], [4.584, 13.102, 8.459], [7.555, 12.254, 3.333], [9.77, 14.033, 2.925], [0.64, 11.003, 9.233], [12.746, 9.831, 3.598], [3.226, 11.952, 4.31], [7.747, 11.853, 0.458], [8.558, 9.473, 9.217], [10.325, 7.193, 2.113], [10.56, 9.515, 13.079], [2.296, 10.268, 0.444], [7.054, 0.359, 11.329], [7.588, 8.297, 5.638], [5.629, 4.861, 5.982]], "Te": [[2.925, 10.838, 7.543], [12.775, 11.105, 11.699], [1.597, 8.616, 2.691], [12.905, 1.041, 2.045], [8.401, 11.471, 11.211], [8.156, 1.424, 4.491], [14.254, 11.945, 0.998], [4.46, 9.582, 10.571], [6.983, 10.706, 7.163], [0.89, 13.439, 4.868], [10.777, 0.443, 11.521], [14.286, 8.326, 9.58], [13.966, 10.254, 6.07], [4.949, 13.861, 5.501], [10.909, 7.06, 11.469], [5.846, 9.19, 3.494], [8.664, 3.695, 10.952], [7.585, 0.133, 0.088], [0.6, 14.262, 12.046], [11.044, 10.258, 8.041], [4.275, 3.942, 11.043], [3.714, 12.976, 1.661], [14.459, 2.273, 6.322], [12.766, 6.995, 4.002], [3.91, 5.721, 3.881], [0.278, 3.456, 13.585], [12.466, 8.43, 0.425], [6.489, 1.29, 8.514], [11.265, 3.049, 8.664], [8.326, 8.196, 0.222], [3.218, 3.879, 7.154], [0.237, 4.448, 9.786], [9.844, 9.624, 3.75], [5.306, 7.362, 7.259], [1.178, 8.536, 12.883], [3.652, 5.181, 0.189], [2.114, 2.344, 2.96], [4.891, 8.948, 14.5], [11.245, 3.912, 4.586], [4.638, 13.426, 11.524], [1.062, 6.611, 6.232], [11.738, 12.953, 4.655], [8.034, 5.571, 3.735], [2.405, 0.37, 8.684], [13.183, 13.877, 8.577], [11.148, 4.538, 0.274], [9.373, 6.453, 7.934], [6.962, 3.8, 14.499], [6.938, 7.23, 11.522], [9.218, 13.929, 7.89], [3.909, 1.288, 13.987], [10.571, 11.919, 0.61]]}}, "structure_relaxed_by_dft": {"cubic_cell_side_angstrom": 14.611, "positions_angstrom": {"Ge": [[3.495, 8.24, 5.556], [13.392, 4.578, 7.173], [12.822, 6.249, 13.332], [9.713, 12.03, 6.246], [11.321, 0.025, 14.273], [4.133, 7.119, 12.595], [9.01, 3.143, 2.506], [1.034, 0.019, 2.011], [12.335, 1.147, 5.392], [13.325, 13.185, 13.611], [1.275, 1.36, 14.289], [8.82, 5.869, 13.07], [11.434, 0.747, 7.616], [4.488, 2.885, 1.773], [5.535, 2.742, 12.662], [11.236, 12.716, 10.102], [13.37, 8.135, 6.838], [4.017, 2.385, 9.105], [13.468, 3.651, 1.133], [6.139, 10.716, 12.41], [2.653, 1.045, 5.624], [13.675, 1.209, 10.633]], "Sb": [[9.233, 3.999, 6.341], [0.991, 6.428, 1.122], [0.065, 4.776, 3.319], [2.373, 10.348, 11.941], [5.617, 6.953, 1.911], [7.441, 5.171, 9.345], [1.668, 6.846, 9.21], [6.017, 0.178, 2.721], [4.73, 13.059, 8.767], [7.602, 12.384, 3.168], [9.769, 14.228, 2.658], [0.893, 11.302, 9.612], [13.245, 9.508, 3.422], [3.067, 11.862, 4.456], [7.709, 12.181, 0.259], [8.931, 9.428, 9.196], [10.329, 7.312, 1.982], [10.533, 9.542, 13.049], [1.895, 10.464, 0.592], [7.303, 1.2, 11.277], [7.788, 8.452, 5.375], [5.475, 4.845, 6.164]], "Te": [[3.006, 10.936, 7.717], [12.956, 11.237, 11.865], [1.54, 8.658, 2.895], [13.149, 1.188, 1.933], [8.546, 11.406, 11.146], [7.947, 1.363, 4.424], [14.142, 12.083, 1.284], [4.589, 9.132, 10.667], [7.243, 10.66, 7.181], [0.945, 13.675, 4.855], [11.212, 0.642, 11.619], [14.179, 8.791, 9.404], [14.221, 10.47, 5.875], [4.914, 13.758, 5.433], [11.105, 7.173, 11.43], [5.872, 9.425, 3.521], [8.978, 3.487, 11.074], [7.679, 0.415, 0.154], [0.747, 14.251, 12.245], [11.274, 10.545, 8.004], [3.975, 4.102, 11.083], [3.688, 12.39, 1.624], [14.591, 2.234, 6.317], [12.614, 6.779, 4.046], [3.855, 5.903, 4.086], [0.276, 3.693, 13.492], [12.534, 8.478, 0.334], [6.404, 1.517, 8.569], [11.341, 3.197, 8.488], [8.315, 8.28, 14.599], [3.02, 4.008, 7.326], [14.449, 4.766, 9.663], [9.997, 9.692, 3.707], [5.424, 7.351, 7.419], [1.39, 7.679, 12.353], [3.536, 5.217, 0.499], [2.181, 2.418, 3.063], [4.585, 8.906, 0.031], [11.195, 3.336, 4.323], [4.687, 12.941, 11.664], [1.134, 6.784, 6.314], [11.764, 13.303, 4.536], [8.215, 5.439, 3.801], [2.521, 0.228, 8.79], [13.347, 13.856, 8.661], [11.131, 4.559, 0.252], [9.654, 6.387, 7.82], [6.859, 4.19, 14.382], [7.193, 7.115, 11.322], [9.205, 14.087, 7.984], [3.981, 1.236, 14.244], [10.528, 11.985, 0.555]]}}, "structure_as_vasp_had_left_it": {"cubic_cell_side_angstrom": 14.621, "positions_angstrom": {"Ge": [[3.643, 8.351, 5.314], [13.361, 4.605, 7.267], [12.792, 6.242, 13.249], [9.812, 11.908, 6.321], [11.321, 14.581, 14.326], [3.887, 7.421, 12.617], [9.022, 3.148, 2.493], [0.976, 14.617, 1.999], [12.245, 1.196, 5.472], [13.333, 13.169, 13.626], [1.391, 1.308, 14.351], [8.832, 5.858, 12.999], [11.346, 0.788, 7.7], [4.548, 2.812, 1.665], [6.352, 2.91, 12.243], [11.197, 12.789, 10.184], [13.276, 8.037, 6.924], [4.104, 2.356, 9.094], [13.443, 3.624, 1.076], [6.078, 10.966, 12.537], [2.56, 1.038, 5.638], [13.678, 1.268, 10.686]], "Sb": [[9.222, 4.008, 6.356], [1.086, 6.343, 0.981], [0.166, 4.691, 3.219], [2.242, 10.778, 11.858], [5.664, 6.912, 1.871], [7.255, 5.365, 9.285], [1.84, 6.645, 8.953], [6.028, 0.13, 2.564], [4.642, 13.137, 8.448], [7.622, 12.399, 3.348], [9.779, 14.219, 2.751], [0.75, 11.211, 9.386], [13.316, 9.467, 3.433], [3.077, 11.894, 4.415], [7.81, 11.916, 0.475], [8.945, 9.37, 9.343], [10.349, 7.219, 2.033], [10.566, 9.581, 13.179], [2.047, 10.486, 0.473], [7.041, 0.438, 11.344], [7.873, 8.392, 5.435], [5.524, 4.982, 6.185]], "Te": [[2.935, 10.884, 7.598], [12.901, 11.231, 11.871], [1.6, 8.639, 2.734], [13.073, 1.174, 1.895], [8.555, 11.368, 11.289], [7.906, 1.405, 4.383], [14.206, 12.013, 1.223], [4.501, 9.464, 10.749], [7.34, 10.644, 7.237], [0.903, 13.63, 4.917], [11.22, 0.778, 11.715], [14.317, 8.567, 9.478], [14.143, 10.384, 5.935], [4.884, 13.824, 5.478], [10.994, 7.253, 11.423], [5.833, 9.384, 3.635], [8.686, 3.596, 10.987], [7.677, 0.14, 0.115], [0.722, 14.274, 12.252], [11.318, 10.517, 8.224], [4.325, 4.092, 11.029], [3.688, 12.609, 1.692], [14.513, 2.266, 6.282], [12.732, 6.739, 4.058], [3.872, 5.884, 4.041], [0.314, 3.629, 13.514], [12.544, 8.386, 0.37], [6.443, 1.32, 8.594], [11.212, 3.242, 8.571], [8.323, 8.195, 0.095], [3.095, 3.96, 7.287], [14.593, 4.646, 9.683], [9.962, 9.635, 3.752], [5.304, 7.48, 7.439], [1.173, 8.324, 12.795], [3.658, 5.216, 0.377], [2.19, 2.385, 3.008], [4.749, 9.028, 0.051], [11.201, 3.374, 4.318], [4.793, 13.316, 11.65], [1.025, 6.706, 6.256], [11.821, 13.365, 4.581], [8.171, 5.442, 3.779], [2.449, 0.289, 8.795], [13.292, 13.921, 8.712], [11.114, 4.576, 0.161], [9.592, 6.455, 7.802], [6.952, 4.049, 14.508], [6.996, 7.167, 11.441], [9.174, 14.0, 7.975], [4.012, 1.397, 14.088], [10.636, 11.867, 0.782]]}}, "notes_on_the_results": {"why_null": "Values of youngs_modulus_gpa, bulk_modulus_gpa and shear_modulus_gpa that aren't known to be sound are left out."}, "run_times": ["melt and quench on a learned NEP in LAMMPS, and an anneal on PET-MAD-S 1.6, 6 runs (96 to 104 atoms): 1,016 to 1,507 s each on 4 vCPUs (AMD EPYC).", "r²SCAN+rVV10 relaxation in our DFT code, 6 runs (96 to 104 atoms): 72 to 306 s each on 8 vCPUs (AMD EPYC, Intel Xeon).", "r²SCAN optical spectrum and HSE06 levels in our DFT code, 6 runs (96 to 104 atoms): 137 to 305 s each on 16 vCPUs (AMD EPYC)."]}